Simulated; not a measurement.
{"formula": "KH3F4", "space_group": "R-3c", "property": "quasiparticle band gap", "method": {"name": "G₀W₀ from r²SCAN, without phonons or spin–orbit coupling", "program": "dft", "known_error": "In our tests on 11 crystals to which it gave over 7 eV, G₀W₀ from r²SCAN missed the measured band gap by 0.45 eV on average and by up to 0.9, and was too wide in all five oxides and too narrow in three of four fluorides."}, "notes": ["Excitons absorb light below this gap: in our calculations on halides by 0.1 eV in a network with a narrow gap, as in PbI₂, and by 0.5 to 2.3 eV where the gap is wide or the complexes are separate, as in NaCl, LiF and Cs₂TiBr₆.", "The DFT code gives the quasiparticle levels, and our own scripts extrapolate them in plane waves and k-points and interpolate them onto a denser mesh of k-points.", "Coordinates of k are in the reciprocal axes of the conventional cell."], "caution": "Some of these results are doubtful; see the notes after them.", "structure": {"cell": {"a": 7.437, "c": 11.509}, "sites": [["K", "6b", 0, 0, 0], ["H", "18e", 0.1909, 0, 0.25], ["F", "6a", 0, 0, 0.25], ["F", "18e", 0.3226, 0, 0.25]], "relaxed_in": "r²SCAN", "starting_structure": "a measured one from the Crystallography Open Database"}, "values": {"band_gap_eV": 13.12, "gap_type": "indirect, but nearly direct", "valence_top_at": "near k = (0, 0, 0.43)", "conduction_bottom_at": "Γ", "least_direct_gap_eV": 13.15, "least_direct_gap_at": "Γ", "numerical_error_eV": 0.15, "quasiparticle_weight_at_valence_top": 0.83, "quasiparticle_weight_at_conduction_bottom": 0.91, "gap_between_the_same_states_in_r²SCAN_eV": 8.53, "gap_between_the_same_states_with_bare_exchange_eV": 20.1}, "ground_state": {"method": "r²SCAN", "program": "dft", "energy_above_hull_meV_per_atom": 0, "band_gap_eV": 8.53, "magnetic_order": "none"}, "notes_on_the_results": {"notes": ["At their nearest, the two edges' k-points lie 0.23 Å⁻¹ apart.", "Other k-points, in another valley or along a flat band, lie so near an edge in energy that whether the gap is direct is too close to tell. Taken at face value, the valence band is 0.06 eV lower at the zone-boundary point k = (0, 0.5, 1) than at a point near k = (0, 0, 0.43).", "On 32 k-points, with the screening and the empty bands cut off at 100 eV, G₀W₀'s gap is an unconverged 12.37 eV. Extrapolating the mesh, from 16 and 32 points, changes that by −0.01 eV. Extrapolating the basis, by runs with harder PAW files and cutoffs of up to 260 eV on a coarser mesh, and by a remainder that is fitted to higher cutoffs in small cells, changes it by +0.77 eV. An edge lies between the mesh's points, where the correction is interpolated. The numerical error is about ±0.15 eV, mostly from the basis.", "Leaving out phonons usually makes so wide a gap wider than the real one, but G₀W₀ itself can fall short here, and the two errors then partly cancel: against measured gaps with the phonons' narrowing removed, G₀W₀ from r²SCAN was 0.3 eV too narrow in MgO and 0.9 in LiF."]}, "run_times": {"this_property": ["G₀W₀@r²SCAN quasiparticle energies with their ground state, 6 runs (16 atoms): from 12 s (4 k-points, 457 bands, 100 eV screening cutoff) to 54 s (4 k-points, 1,789 bands, 260 eV screening cutoff) on 4 vCPUs (Intel Xeon), summing to 2.6 min.", "r²SCAN single point with band energies (16 atoms, 50 k-points, bands at 6 k-points): 4 s on 4 vCPUs (Intel Xeon).", "Together these used 11 vCPU-minutes."]}}